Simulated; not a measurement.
{"formula": "Co4Ni8Pt", "space_group": "C2/m", "property": "magnetic moments under pressure", "method": {"name": "r²SCAN, from cells of slightly less and more volume with the shape and atoms relaxed, at 0 K", "program": "dft", "known_error": "In our tests of r²SCAN on three strongly magnetic metals, the net moment's fall with pressure was within 12% of the measured one in two of them, but three times too small in YFe₂, and in 29 crystals whose d ln m/d ln V was 1 or more, another meta-GGA found no magnetic order in half, and typically differed by a factor of two in the rest."}, "notes": ["The values leave out spin–orbit coupling.", "The remaining notes are on the crystal's structure and ground state.", "r²SCAN puts the magnetic metals Cr, Fe and Co too low in energy beside many of their compounds, so one that has been made can seem unstable, most of all where that element is among its competing phases.", "r²SCAN can give a metal moments that are too large, or that the real one lacks, and can choose the wrong order."], "structure": {"cell": {"a": 7.892, "b": 3.502, "c": 10.391, "beta": 93.87}, "sites": [["Co", "4i", 0.1549, 0, 0.5368], ["Co", "4i", 0.3821, 0, 0.8376], ["Ni", "4i", 0.0791, 0, 0.7621], ["Ni", "4i", 0.2301, 0, 0.3133], ["Ni", "4i", 0.3056, 0, 0.0862], ["Ni", "4i", 0.4614, 0, 0.6136], ["Pt", "2a", 0, 0, 0]], "relaxed_in": "r²SCAN", "starting_structure": "a calculated one from the Alexandria database"}, "values": {"log_moment_slope_with_log_volume": 0.49, "hydrostatic_bulk_modulus_GPa": 218}, "ground_state": {"method": "r²SCAN", "program": "dft", "energy_above_hull_meV_per_atom": 34, "magnetic_order": "ferromagnetic"}, "notes_on_the_results": {"notes": ["With 2% less and more volume (steps of 0.02 in ln V), and the shape and atoms relaxed, in the same magnetic order, the pressure changes by +4.56 and −4.14 GPa, which is a bulk modulus of 218 GPa. Each 1% of volume changes a by 0.35%, b by 0.25% and c by 0.40%, and the angles too.", "The integral of the spin density's size, which is 1.27 μB per atom, changes by −1.00% when squeezed and by +0.95% when stretched, so d ln m/d ln V is 0.49. The net moment changes by −0.119 and +0.108 μB per formula unit."]}, "run_times": {"this_property": ["r²SCAN relaxation in a fixed cell, 9 runs (13 atoms, 768 k-points, spin-polarised): from 84 s (3 steps) to 3.3 min (4 steps) on 16 vCPUs (Intel Xeon), summing to 20 min."]}}